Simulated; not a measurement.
{"series": "Permittivity and gap: rutile TiO₂ with 2 Al for Ti and 1 O vacancy in 16 formula units, in the lowest arrangement found, as a (hkl) film at 0% biaxial strain", "what_changes": "the film's plane", "about": "These values are gathered from the members' own records, and the series may have further members that aren't given here. A pair of members is compared in the methods that have both. The methods disagree on it if two put it in opposite orders, each by more than any stated margin, and it's otherwise too close to tell if one is within that margin. Signs are counted likewise. A percentage is null where the mean size is within the margin. Agreement between methods doesn't show that they're right.", "quantities": [{"quantity": "1000 over the static permittivity normal to the film", "methods_and_checks": ["DFT in VASP at 0 K, in small ordered cells, from structures that the learned potential PET-MAD proposed. Each functional has its own relaxations. A ferroelectric cell's permittivity is that of one frozen domain. So a dopant or strain that makes it more polar can lower it here, and yet raise it at room temperature, by bringing the Curie point nearer. No such permittivity has a check against measurements. Of the checks against measurements that bear on such cells, r²SCAN+rVV10 passed 1 and missed 4, as the members' records say. It missed the check of changes with doping and alloying. A doped cell is one arrangement in one shape of cell, either of which can decide the sign of a change. Undoped rutile TiO₂ is much too soft here. Its permittivity in r²SCAN+rVV10 is about 270 along a and 440 along c, against a measured 90 and 167 at room temperature, and 115 and 251 at 4 K (Samara and Peercy). So it probably turns polar too readily with strain or dopants. In PBEsol even the stress-free crystal distorts, by its vibration at (½, ½, ¼), which the real one doesn't."], "members": [{"note": "By formal charges, its ions' shifts give a polarisation in µC/cm² of 7.6 in r²SCAN+rVV10, 10.4 in PBEsol and 7.9 in the LDA. Its own record lists a doubt.", "r²SCAN+rVV10": 1.1, "PBEsol": 3.6, "LDA": 2.3}, {"note": "By formal charges, its ions' shifts give a polarisation in µC/cm² of 7.6 in r²SCAN+rVV10, 10.4 in PBEsol and 7.9 in the LDA. Its own record lists a doubt.", "r²SCAN+rVV10": 10.5, "PBEsol": 8.8, "LDA": 12.4}, {"note": "By formal charges, its ions' shifts give a polarisation in µC/cm² of 7.6 in r²SCAN+rVV10, 10.4 in PBEsol and 7.9 in the LDA. Its own record lists a doubt.", "r²SCAN+rVV10": 1.5, "PBEsol": 4.0, "LDA": 3.0}, {"note": "By formal charges, its ions' shifts give a polarisation in µC/cm² of 7.6 in r²SCAN+rVV10, 10.4 in PBEsol and 7.9 in the LDA. Its own record lists a doubt.", "r²SCAN+rVV10": 7.8, "PBEsol": 6.3, "LDA": 9.8}]}, {"quantity": "1000 over the mean static permittivity", "methods_and_checks": ["DFT in VASP at 0 K, in small ordered cells, from structures that the learned potential PET-MAD proposed. Each functional has its own relaxations. A ferroelectric cell's permittivity is that of one frozen domain. So a dopant or strain that makes it more polar can lower it here, and yet raise it at room temperature, by bringing the Curie point nearer. No such permittivity has a check against measurements. Of the checks against measurements that bear on such cells, r²SCAN+rVV10 passed 1 and missed 4, as the members' records say. It missed the check of changes with doping and alloying. A doped cell is one arrangement in one shape of cell, either of which can decide the sign of a change. Undoped rutile TiO₂ is much too soft here. Its permittivity in r²SCAN+rVV10 is about 270 along a and 440 along c, against a measured 90 and 167 at room temperature, and 115 and 251 at 4 K (Samara and Peercy). So it probably turns polar too readily with strain or dopants. In PBEsol even the stress-free crystal distorts, by its vibration at (½, ½, ¼), which the real one doesn't."], "members": [{"note": "By formal charges, its ions' shifts give a polarisation in µC/cm² of 7.6 in r²SCAN+rVV10, 10.4 in PBEsol and 7.9 in the LDA. Its own record lists a doubt.", "r²SCAN+rVV10": 2.7, "PBEsol": 5.9, "LDA": 5.0}, {"note": "By formal charges, its ions' shifts give a polarisation in µC/cm² of 7.6 in r²SCAN+rVV10, 10.4 in PBEsol and 7.9 in the LDA. Its own record lists a doubt.", "r²SCAN+rVV10": 2.6, "PBEsol": 5.9, "LDA": 5.0}, {"note": "By formal charges, its ions' shifts give a polarisation in µC/cm² of 7.6 in r²SCAN+rVV10, 10.4 in PBEsol and 7.9 in the LDA. Its own record lists a doubt.", "r²SCAN+rVV10": 2.7, "PBEsol": 5.8, "LDA": 5.1}, {"note": "By formal charges, its ions' shifts give a polarisation in µC/cm² of 7.6 in r²SCAN+rVV10, 10.4 in PBEsol and 7.9 in the LDA. Its own record lists a doubt.", "r²SCAN+rVV10": 2.7, "PBEsol": 5.8, "LDA": 5.0}]}, {"quantity": "the permittivity between fields of ±1 MV/cm normal to the film", "methods_and_checks": ["DFT in VASP at 0 K, in small ordered cells, from structures that the learned potential PET-MAD proposed. Each functional has its own relaxations. Of the checks against measurements that bear on such cells, r²SCAN+rVV10 passed none and missed 1, as the members' records say. A doped cell is one arrangement in one shape of cell, either of which can decide the sign of a change."], "members": [{"note": "The field switches it in PBEsol. Its own record lists a doubt.", "r²SCAN+rVV10": 218.0, "PBEsol": 271.0, "LDA": 206.0}, {"note": "Its own record lists a doubt.", "r²SCAN+rVV10": 87.1, "PBEsol": 107.0, "LDA": 76.7}, {"note": "The field switches it in PBEsol. Its own record lists a doubt.", "r²SCAN+rVV10": 187.0, "PBEsol": 235.0, "LDA": 175.0}, {"note": "Its own record lists a doubt.", "r²SCAN+rVV10": 102.0, "PBEsol": 126.0, "LDA": 88.1}]}, {"quantity": "the gap, in eV", "methods_and_checks": ["DFT in VASP at 0 K, in small ordered cells, from structures that the learned potential PET-MAD proposed. Each functional has its own relaxations, but for the hybrids and any G₀W₀, which are on the r²SCAN+rVV10 structures. Of the checks against measurements that bear on such cells, HSE06 passed 1 and missed none, as the members' records say. A doped cell is one arrangement in one shape of cell, either of which can decide the sign of a change."], "members": [{"note": "Its own record lists a doubt.", "r²SCAN+rVV10": 2.31, "PBEsol": 2.01, "LDA": 1.93, "HSE06": 3.51, "dielectric-dependent hybrid": 3.3}, {"note": "Its own record lists a doubt.", "r²SCAN+rVV10": 2.31, "PBEsol": 2.01, "LDA": 1.93, "HSE06": 3.51, "dielectric-dependent hybrid": 3.3}, {"note": "Its own record lists a doubt.", "r²SCAN+rVV10": 2.31, "PBEsol": 2.01, "LDA": 1.93, "HSE06": 3.51, "dielectric-dependent hybrid": 3.3}, {"note": "Its own record lists a doubt.", "r²SCAN+rVV10": 2.31, "PBEsol": 2.01, "LDA": 1.93, "HSE06": 3.51, "dielectric-dependent hybrid": 3.3}]}]}